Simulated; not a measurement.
{"formula": "Ca2BiSbO6", "space_group": "R3", "property": "Mössbauer parameters", "of": {"nucleus": "121Sb"}, "method": {"name": "r²SCAN", "program": "dft", "known_error": "In our tests its isomer shifts missed 16 measured ones by 0.5 mm/s on average, and its quadrupole couplings missed 83 measured ones of various elements, three of them Sb's, by 10% in the median."}, "notes": ["The parameters are for atoms at rest. Velocities are for the γ ray of 37.13 keV. The coupling is eQVzz, for the ground level's tabulated quadrupole moment Q of −543 mb (Stone, IAEA, INDC(NDS)-0833, 2021).", "The isomer shift is against InSb, from the density at the nucleus by a straight line that is fitted to the measured shifts of 16 sites. In our tests that line put InSb itself at +0.47 mm/s, and not at zero. How well it ranks similar crystals hasn't been tested.", "Spin–orbit coupling is left out, which can move the gradients at and beside Bi and Sb. In our tests it moved some heavy elements' by next to nothing, and Bi's in Bi₂Se₃ by over half.", "The remaining notes are on the crystal's structure and ground state.", "With spin–orbit coupling a gap in r²SCAN is usually too narrow, so it needn't be nearer the real one than the gap without."], "values": {"sites": {"Sb": {"isomer_shift_mm_per_s": 7.59, "quadrupole_coupling_mm_per_s": -1.03, "Vzz_1e21_V_per_m2": 2.36, "asymmetry": 0, "Vzz_axis": "along c"}}}, "structure": {"cell": {"a": 5.733, "c": 14.983}, "sites": [["Ca", "3a", 0, 0, 0], ["Ca", "3a", 0, 0, 0.4904], ["Bi", "3a", 0, 0, 0.2196], ["Sb", "3a", 0, 0, 0.7064], ["O", "9b", 0.0155, 0.3912, 0.4386], ["O", "9b", 0.0721, 0.6899, 0.2853]], "relaxed_in": "r²SCAN", "starting_structure": "a calculated one from the Alexandria database"}, "ground_state": {"method": "r²SCAN", "program": "dft", "energy_above_hull_meV_per_atom": 43, "magnetic_order": "none"}, "notes_on_the_results": {"notes": ["By Löwdin's projections, Sb's valence shell holds 1.00 s and 1.80 p electrons, of which the p orbital along the axis of Vzz holds 0.60 electrons, and the two across it 0.60 each on average. These counts move charge from anions to cations, so they compare only between sites with like neighbours, and to about 0.03 electron. In our tests an imbalance of under 0.2 electron followed the gradient poorly. In a few test crystals an s electron was worth about −19 mm/s of shift, and a p electron +1.", "The remaining notes are on the crystal's structure and ground state.", "Without spin–orbit coupling, a wide gap in r²SCAN of an oxide of Bi is typically within about 10% of the measured edge of absorption."]}, "run_times": {"this_property": ["r²SCAN single point with electric field gradients (10 atoms, 320 k-points): 15 s on 4 vCPUs (AMD EPYC).", "r²SCAN single point (10 atoms, 320 k-points): 19 s on 4 vCPUs (AMD EPYC).", "Together these used 2.3 vCPU-minutes."]}}